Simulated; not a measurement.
{"material": "amorphous SiO₂/largely crystalline HfO₂ with an oxide layer of 75% Sc and 25% Mo", "family": "dipole layers between amorphous silica and largely crystalline hafnia", "design": {"dopant": "Sc", "codopant": "Mo", "share": 25}, "added_cations_1e14_per_cm2": {"Mo": 1.81, "Sc": 5.44}, "method": "Learned potentials made this structure. NEP89 quenched the two films, and PET-MAD relaxed them, and then, with every mass set to 25 u, melted the middle of the stack at 5000 K, held it at 3200 K for 4.5 ps, cooled it to 1400 K in 9 ps and then to 100 K, and relaxed it. r²SCAN at 500 eV (PAW, Γ point, dipole correction) then relaxed it for up to 12 steps, towards 0.12 eV/Å. Atoms tagged 0 stayed where the potentials put them, and those tagged 2 moved as one body. The undoped stacks' and crystalline oxides' values were calculated beforehand in the DFT code, with the same PAW files. A threshold shift is the vacuum step of a blank, which is the same stack with a layer of HfO₂, less this stack's.", "check_against_measurements": "This method missed its check: for six elements, differences between mean shifts were 0.32 V off, where 0.25 was allowed and predicting no change gives 0.44. That supports a large change's direction, and not its size. The other quantities are unchecked. No measured shift was compared for Mo. Measured with Sc alone, in other stacks: −0.05 V for a whole film of its oxide, with fixed charge taken out (Adachi et al., ECS Transactions 11(4), 157, 2007).", "limits": "There is no silicon channel, gate metal or fixed charge, and the layer was put at the interface by hand. The potentials have no explicit long-range electrostatics. PET-MAD's energies favour large dipoles more than r²SCAN's do, so it probably exaggerates differences between layers. The slab's free faces can set its gap. The melt's height is fixed by an assumed volume for each oxide, which the added thickness mostly repeats.", "note": "This is one small glass. Its step scatters from glass to glass by 0.6 to 1.2 V, depending on the layer, so only the mean of many is a prediction. A state's shares are as the DFT code divides it among the atoms, and another division would give other shares.", "zero_of_the_shifts": "The blank only adds HfO₂ to HfO₂, which should shift nothing, yet its vacuum step lies 0.26 ± 0.05 V from that of the stack with no layer, for an unknown cause. So the zero of these shifts is unsure by about that much, and those from the blank were mostly more negative than the measured ones. This layer's mean shift is negative from the blank and positive from the stack with no layer, so the calculation doesn't show which way it moves a threshold.", "threshold_shift_of_all_cells_V": {"mean": -0.052, "standard_error": 0.078, "cells": 125, "mean_from_the_stack_with_no_layer": 0.204}, "r2SCAN": {"vacuum_step_hafnia_less_silica_eV": -1.134, "slab_gap_eV": 3.252, "highest_filled_state_shares": {"O": 0.94, "Si": 0.0, "Hf": 0.04, "Sc": 0.02, "Mo": 0.0}, "lowest_empty_state_shares": {"O": 0.39, "Si": 0.0, "Hf": 0.06, "Sc": 0.04, "Mo": 0.52}, "threshold_shift_V": -0.789, "largest_force_left_eV_per_angstrom": 0.09, "dopants": {"Mo": {"effective_coordination_number": 3.97, "oxygen_bond_angstrom": 1.772, "share_of_its_oxygens_on_Si": 0.0, "share_of_its_oxygens_on_Hf": 0.5}, "Sc": {"effective_coordination_number": 4.86, "oxygen_bond_angstrom": 2.064, "share_of_its_oxygens_on_Si": 0.18, "share_of_its_oxygens_on_Hf": 0.64}}, "Si_O_Si_bridges": 46, "oxygens_on_one_Si": 4, "O_O_bonds": 0}, "structure_from_the_learned_potentials": {"cell_angstrom": [10.5, 10.5, 29.0], "elements": "O O O O O Si O Si O O O O Si O Si O Si O Si O O O O Si O Si Si Si O Si O O O Si O Si Si O Si Si O O Si O O Si O Si O O O O O O O Si Si O O O O Si O O O O O O Si O O Si O O O O Hf O Hf Hf Hf Hf O O O O O O O Hf O O O O O O Hf O Hf Hf O O O O O O Hf O O O O Hf O Hf O O O Hf O Hf O O O O Hf O O O O O Hf Hf Hf O O Hf Hf O O Hf O Hf Hf Hf O O Sc O O O Sc O O Mo Sc Mo O O O O Sc O Sc O Sc O O", "tags": "11101000101010011001111111101001000111111101001000110011101000000100001011211122222121222121112122121111212211212121222222112212221211111211211211111111111111111111111", "positions_angstrom": [[4.022, 2.029, 10.095], [2.422, 8.002, 10.075], [6.076, 6.0, 11.625], [7.817, 4.798, 7.995], [10.249, 3.647, 12.132], [1.522, 1.25, 6.244], [5.402, 3.393, 7.738], [4.64, 0.647, 6.375], [7.329, 9.981, 14.177], [2.52, 8.545, 5.424], [4.334, 4.831, 9.743], [1.077, 5.396, 6.725], [4.283, 0.573, 9.4], [9.558, 6.74, 7.956], [8.636, 4.002, 6.839], [9.58, 0.918, 9.401], [1.684, 8.777, 11.336], [3.071, 0.876, 6.13], [10.462, 2.067, 8.598], [2.595, 10.025, 11.822], [1.646, 7.757, 12.596], [7.812, 6.86, 9.918], [4.336, 1.234, 12.619], [9.951, 5.059, 11.408], [0.207, 1.154, 11.811], [1.98, 6.169, 12.393], [4.203, 10.194, 12.067], [1.106, 8.886, 6.141], [8.748, 5.848, 12.168], [4.436, 5.568, 5.743], [0.708, 10.421, 5.681], [0.733, 2.834, 9.816], [4.964, 9.688, 5.742], [10.241, 6.297, 6.537], [1.336, 2.779, 5.638], [8.343, 9.505, 12.98], [4.696, 5.197, 11.285], [8.431, 10.325, 11.561], [3.853, 2.462, 11.675], [9.844, 0.16, 10.835], [3.513, 6.1, 11.868], [9.438, 4.842, 9.898], [2.011, 4.146, 6.271], [0.254, 9.308, 10.758], [1.316, 8.785, 7.768], [4.153, 4.334, 8.223], [2.289, 2.796, 11.949], [5.995, 3.208, 6.214], [0.04, 7.7, 5.759], [4.352, 5.691, 7.364], [0.874, 5.793, 11.253], [3.369, 8.604, 17.49], [7.597, 3.036, 6.108], [9.241, 5.176, 5.869], [2.894, 10.326, 9.082], [0.781, 2.613, 11.417], [7.53, 6.723, 11.526], [9.753, 3.099, 7.58], [7.516, 8.081, 12.481], [5.626, 4.54, 5.349], [3.855, 8.33, 7.663], [4.02, 8.399, 6.033], [4.667, 7.1, 5.297], [5.421, 1.825, 5.61], [1.115, 1.322, 7.789], [4.967, 10.176, 10.599], [2.792, 3.655, 7.624], [5.012, 0.698, 7.96], [2.661, 8.774, 8.685], [3.067, 4.83, 5.229], [4.759, 3.75, 12.022], [8.626, 5.834, 8.925], [5.141, 8.675, 19.352], [3.97, 0.54, 18.06], [2.223, 2.03, 23.77], [10.026, 8.145, 16.266], [3.231, 9.345, 19.504], [9.437, 6.096, 20.101], [7.473, 8.428, 23.343], [2.221, 5.841, 22.248], [0.472, 8.429, 23.345], [0.473, 3.177, 23.345], [7.473, 6.955, 21.955], [9.113, 8.776, 19.697], [0.472, 9.679, 21.76], [0.444, 4.153, 17.252], [0.473, 1.706, 21.955], [5.723, 7.283, 23.769], [0.473, 4.429, 21.762], [5.283, 7.717, 17.451], [9.22, 9.722, 23.716], [5.592, 9.45, 16.152], [8.839, 3.794, 19.332], [2.264, 7.984, 20.403], [9.221, 2.03, 23.769], [8.758, 0.737, 20.063], [3.973, 8.428, 23.346], [7.471, 1.705, 21.955], [4.102, 1.767, 19.585], [5.722, 5.841, 22.247], [9.934, 5.577, 14.896], [3.194, 3.277, 18.797], [0.08, 1.649, 18.344], [5.811, 5.775, 20.164], [2.222, 7.281, 23.771], [7.569, 7.168, 15.179], [5.721, 0.592, 22.244], [9.222, 7.281, 23.77], [5.949, 0.588, 20.099], [0.703, 6.679, 18.345], [3.97, 4.427, 21.764], [9.72, 10.425, 18.37], [7.472, 9.678, 21.759], [1.222, 4.222, 15.271], [3.97, 9.678, 21.762], [4.948, 7.079, 15.531], [2.22, 9.723, 23.719], [2.221, 0.592, 22.246], [0.472, 6.956, 21.956], [9.222, 0.593, 22.244], [5.722, 2.032, 23.77], [5.721, 4.473, 23.721], [8.096, 3.268, 15.484], [5.608, 3.129, 19.87], [7.472, 3.177, 23.345], [3.972, 1.705, 21.956], [1.887, 9.834, 15.682], [3.972, 6.954, 21.959], [7.47, 4.428, 21.762], [2.219, 4.472, 23.722], [7.568, 5.555, 19.172], [9.222, 5.842, 22.246], [7.095, 9.266, 19.676], [2.516, 0.611, 20.193], [6.528, 4.372, 17.755], [1.522, 7.99, 16.822], [4.049, 4.856, 19.568], [9.222, 4.471, 23.718], [2.019, 6.31, 15.974], [7.492, 2.297, 19.647], [5.723, 9.723, 23.718], [0.363, 4.782, 19.126], [0.325, 7.84, 19.954], [3.972, 3.177, 23.346], [7.65, 1.958, 17.677], [4.705, 9.14, 13.133], [9.695, 2.526, 16.872], [8.746, 5.715, 17.389], [2.982, 3.692, 15.755], [9.815, 9.531, 13.618], [0.285, 0.282, 14.837], [2.126, 5.331, 20.086], [0.398, 2.345, 15.132], [6.522, 3.333, 16.237], [3.851, 5.424, 15.936], [9.057, 6.654, 15.929], [5.594, 4.386, 15.215], [0.954, 9.289, 18.513], [5.675, 1.711, 16.002], [4.258, 5.99, 17.883], [3.81, 10.462, 16.27], [1.839, 5.176, 13.613], [7.249, 0.293, 16.192], [7.05, 7.378, 18.43], [5.97, 8.338, 14.34], [9.4, 0.42, 16.292], [7.656, 9.906, 17.914]]}, "structure_after_r2SCAN": {"cell_angstrom": [10.5, 10.5, 29.0], "elements": "O O O O O Si O Si O O O O Si O Si O Si O Si O O O O Si O Si Si Si O Si O O O Si O Si Si O Si Si O O Si O O Si O Si O O O O O O O Si Si O O O O Si O O O O O O Si O O Si O O O O Hf O Hf Hf Hf Hf O O O O O O O Hf O O O O O O Hf O Hf Hf O O O O O O Hf O O O O Hf O Hf O O O Hf O Hf O O O O Hf O O O O O Hf Hf Hf O O Hf Hf O O Hf O Hf Hf Hf O O Sc O O O Sc O O Mo Sc Mo O O O O Sc O Sc O Sc O O", "tags": "11101000101010011001111111101001000111111101001000110011101000000100001011211122222121222121112122121111212211212121222222112212221211111211211211111111111111111111111", "positions_angstrom": [[4.0, 2.013, 10.105], [2.411, 7.992, 10.064], [6.138, 5.844, 11.601], [7.817, 4.798, 7.995], [10.221, 3.634, 12.135], [1.522, 1.25, 6.244], [5.402, 3.393, 7.738], [4.64, 0.647, 6.375], [7.26, 9.891, 13.999], [2.52, 8.545, 5.424], [4.327, 4.8, 9.74], [1.077, 5.396, 6.725], [4.278, 0.562, 9.407], [9.558, 6.74, 7.956], [8.636, 4.002, 6.839], [9.565, 0.904, 9.348], [1.644, 8.748, 11.315], [3.071, 0.876, 6.13], [10.462, 2.067, 8.598], [2.519, 10.018, 11.815], [1.632, 7.71, 12.564], [7.762, 6.84, 9.862], [4.279, 1.222, 12.627], [9.995, 5.058, 11.396], [0.108, 1.111, 11.782], [2.079, 6.146, 12.363], [4.126, 10.188, 12.088], [1.106, 8.886, 6.141], [8.812, 5.916, 12.107], [4.436, 5.568, 5.743], [0.708, 10.421, 5.681], [0.708, 2.82, 9.83], [4.964, 9.688, 5.742], [10.241, 6.297, 6.537], [1.336, 2.779, 5.638], [8.26, 9.432, 12.813], [4.702, 5.166, 11.269], [8.352, 10.277, 11.411], [3.788, 2.436, 11.683], [9.798, 0.115, 10.764], [3.602, 6.201, 11.795], [9.472, 4.864, 9.887], [2.011, 4.146, 6.271], [0.228, 9.274, 10.697], [1.316, 8.785, 7.768], [4.153, 4.334, 8.223], [2.219, 2.713, 11.969], [5.995, 3.208, 6.214], [0.04, 7.7, 5.759], [4.352, 5.691, 7.364], [0.962, 5.699, 11.259], [3.314, 8.292, 17.201], [7.597, 3.036, 6.108], [9.241, 5.176, 5.869], [2.888, 10.326, 9.075], [0.718, 2.562, 11.425], [7.523, 6.664, 11.46], [9.753, 3.099, 7.58], [7.396, 8.05, 12.316], [5.626, 4.54, 5.349], [3.855, 8.33, 7.663], [4.02, 8.399, 6.033], [4.667, 7.1, 5.297], [5.421, 1.825, 5.61], [1.115, 1.322, 7.789], [4.918, 10.15, 10.629], [2.792, 3.655, 7.624], [5.012, 0.698, 7.96], [2.661, 8.774, 8.685], [3.067, 4.83, 5.229], [4.648, 3.746, 12.039], [8.626, 5.834, 8.925], [5.079, 8.367, 19.053], [3.888, 0.236, 17.744], [2.15, 1.738, 23.46], [9.966, 7.873, 15.941], [3.176, 9.05, 19.216], [9.36, 5.813, 19.802], [7.399, 8.135, 23.033], [2.148, 5.549, 21.937], [0.399, 8.136, 23.035], [0.399, 2.885, 23.035], [7.399, 6.662, 21.645], [9.053, 8.524, 19.443], [0.398, 9.387, 21.45], [0.36, 3.906, 16.96], [0.4, 1.414, 21.645], [5.65, 6.99, 23.459], [0.4, 4.137, 21.452], [5.201, 7.374, 17.182], [9.147, 9.429, 23.406], [5.607, 9.145, 15.976], [8.761, 3.521, 18.997], [2.196, 7.699, 20.107], [9.148, 1.738, 23.458], [8.719, 0.509, 19.792], [3.9, 8.135, 23.036], [7.398, 1.412, 21.644], [4.015, 1.471, 19.256], [5.648, 5.549, 21.937], [9.941, 5.309, 14.561], [3.081, 2.973, 18.513], [0.014, 1.431, 18.086], [5.739, 5.491, 19.842], [2.148, 6.988, 23.461], [7.535, 6.896, 14.816], [5.648, 0.3, 21.934], [9.149, 6.988, 23.46], [5.89, 0.306, 19.79], [0.615, 6.411, 18.075], [3.897, 4.135, 21.454], [9.689, 10.192, 18.123], [7.398, 9.386, 21.449], [1.166, 3.955, 15.055], [3.897, 9.385, 21.452], [4.885, 6.852, 15.204], [2.146, 9.43, 23.409], [2.148, 0.3, 21.935], [0.399, 6.663, 21.646], [9.149, 0.3, 21.934], [5.649, 1.739, 23.46], [5.648, 4.181, 23.411], [8.006, 2.961, 15.181], [5.518, 2.851, 19.528], [7.399, 2.884, 23.035], [3.899, 1.413, 21.646], [1.824, 9.576, 15.442], [3.898, 6.661, 21.649], [7.396, 4.136, 21.452], [2.146, 4.18, 23.412], [7.497, 5.28, 18.845], [9.149, 5.549, 21.936], [7.033, 8.967, 19.378], [2.446, 0.313, 19.89], [6.474, 4.132, 17.428], [1.439, 7.731, 16.579], [3.985, 4.556, 19.218], [9.148, 4.178, 23.408], [1.921, 6.042, 15.807], [7.408, 2.026, 19.373], [5.649, 9.43, 23.408], [0.303, 4.509, 18.85], [0.247, 7.568, 19.681], [3.899, 2.884, 23.036], [7.562, 1.706, 17.402], [4.554, 9.175, 13.224], [9.589, 2.293, 16.626], [8.686, 5.479, 17.048], [2.921, 3.428, 15.521], [9.742, 9.352, 13.396], [0.253, 0.072, 14.627], [2.069, 5.055, 19.776], [0.336, 2.106, 14.88], [6.426, 3.078, 15.92], [3.747, 5.197, 15.451], [9.021, 6.385, 15.578], [5.531, 4.136, 14.878], [0.892, 9.022, 18.246], [5.583, 1.456, 15.748], [4.196, 5.64, 17.506], [3.772, 10.1, 15.96], [2.12, 5.11, 13.559], [7.189, 0.081, 15.999], [7.002, 7.109, 18.136], [5.938, 8.161, 14.152], [9.355, 0.192, 16.064], [7.649, 9.667, 17.681]]}, "run_times": ["melt and quench of 2 cells with the learned potential PET-MAD, 64 runs (167 atoms): 2,486 to 5,265 s each on 4 vCPUs (AMD EPYC, Intel Xeon).", "r²SCAN relaxation, 127 runs (167 atoms): 100 to 968 s each on 16 vCPUs (AMD EPYC, Intel Xeon).", "HSE06 single point, 4 runs (167 atoms): 435 to 449 s each on 16 vCPUs (AMD EPYC)."]}